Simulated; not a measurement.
{"formula": "GeSi3", "space_group": "P-4m2", "property": "a dopant's or impurity's charge states, levels and formation energy", "of": {"defect": "Mg on Ge's site"}, "series": ["Guests on Ge's site in GeSi3 (P-4m2)", "Mg on Ge's site in different crystals"], "results": {"r²SCAN": {"method": {"name": "r²SCAN supercell at one k-point, searched from several starting structures in PBEsol, corrected for its size, and set against HSE06's band edges, with the energies of the states that are stable or nearly so from a larger supercell of 96 atoms at four k-points", "program": "VASP 6.6.1 for the supercells and the alignment of the band edges, and our DFT code for the host's permittivities, gap in HSE06 and competing phases, with our own scripts for the search, the relaxations and the size correction", "known_error": "As it's run here, against 16 measured levels of s and p elements on a site (12 in Si or Ge), this method was 0.09 eV off on average, or 7% of the gap (34% at worst), where guessing mid-gap is 31% off. That passed our mark. It gave no value for 2 more. For impurities of all sorts it missed our pass mark in Ge, since it lacked over a fifth of the levels and it often mistook the change from one guest to another: 29 levels were 24% of the gap off on average, and mostly too high. The tests of the method as it's run here weren't blind: the calculation, and our rules for which values count, were refined after results on those cases had been seen, though nothing was fitted to them. Formation energies were checked only for 8 interstitial 3d metals in Si, and were 0.43 eV (16%) from measured ones on average, and mostly too low.", "formation_energies": "They are VASP's, all raised by 0.02 eV, which is our DFT code's difference from it on single points at a charge of −1, each with its own elements. That is because VASP's PAW files here are lighter."}, "values": {"host_band_gap_in_HSE06_eV": 0.92, "stable_charges": [0, -1, -2], "transition_levels": [{"charges": "0/-1", "above_valence_band_eV": 0.25, "below_conduction_band_eV": 0.68}, {"charges": "-1/-2", "below_conduction_band_eV": 0.17}], "formation_energy_with_fermi_level_at_valence_band_top_eV": {"0": 3.38, "-1": 3.63, "-2": 4.39}, "formation_energy_with_fermi_level_in_mid_gap_eV": 3.17, "growth_for_these_energies": {"favours_the_defect": "most", "chemical_potentials_from_elements_at_0_K_eV": {"Mg": -0.53, "Ge": 0.0}, "in_equilibrium_with": ["the phases into which the crystal would decompose, in its place", "elemental Ge", "solid Mg₂Ge from the Materials Project"]}, "unpaired_electrons": {"0": null, "-1": 1, "-2": 0}}, "bader_charges": {"method": "Bader's partition of r²SCAN's density in our DFT code, on VASP's structures and spins, in units of e. They are usually much smaller than formal charges.", "doubt": "For this defect, or for many in silicon, our DFT code warned of the partition, or left some electrons in basins without a nucleus. So all these charges may be far off.", "by_the_cell's_charge": {"0": {"guest": 1.49, "atom_that_it_replaces": -0.37, "nearest_neighbours": [{"element": "Si", "count": 4, "mean_charge": -0.3, "in_the_perfect_crystal": 0.16}]}, "−1": {"guest": 1.51, "atom_that_it_replaces": -0.37, "nearest_neighbours": [{"element": "Si", "count": 4, "mean_charge": -0.23, "in_the_perfect_crystal": 0.16}]}, "−2": {"guest": 1.53, "atom_that_it_replaces": -0.37, "nearest_neighbours": [{"element": "Si", "count": 4, "mean_charge": -0.15, "in_the_perfect_crystal": 0.16}]}}}, "second_code": {"method": "Our DFT code repeated the stable states in r²SCAN as single points on VASP's structures and spins, with its own PAW files and its own energies of the elements. It then searched each for a lower electronic state, with the spin free and the atoms held. The structures, the band edges, any change in a larger supercell and any hydrogen-like estimate are taken from the first calculation, so those aren't checked.", "levels_above_valence_band": {"(0/−1)": {"VASP_eV": 0.25, "dft_eV": 0.25, "difference_as_percent_of_the_gap": -0.2}, "(−1/−2)": {"dft_eV": 0.75, "difference_as_percent_of_the_gap": -0.6}}, "formation_energy_from_the_elements_in_mid_gap": {"VASP_eV": 2.62, "dft_eV": 2.64, "difference_as_percent": 0.9}, "search_by_charge": {"0": "It found no state more than 0.05 eV lower.", "−1": "It found no state more than 0.05 eV lower.", "−2": "It found no state more than 0.05 eV lower."}}, "g0w0": {"method": "Our DFT code ran G₀W₀ from r²SCAN, without spin–orbit coupling, on the host's own cell, with a k-mesh of 4×4×3, and on the defect's closed shells, with the supercell's 48 sites and one k-point. A closed shell's quasiparticle gives the level with the atoms held, and our own code corrects that for the cell's size, taking its charge as a point. VASP's energy of the relaxation that follows is added where an electron leaves, and subtracted where one arrives. A level that takes several electrons at once is the mean of its steps. These levels weren't converged in the cell's size or checked against measurements, and a d or f level can depend strongly on the functional from which G₀W₀ starts.", "host's_gap_eV": 1.05, "levels": {"(−1/−2)": {"r²SCAN's_level_as_percent_of_HSE06's_gap": 82, "G₀W₀'s_level_above_its_valence_band_eV": 0.77, "as_percent_of_its_gap": 74, "steps": [{"from_charge": -2, "to_charge": -1, "G₀W₀'s_level_with_the_atoms_held_eV": 0.92, "r²SCAN's_relaxation_energy_eV": 0.09, "change_in_a_larger_supercell_eV": -0.24}]}}}}, "HSE06": {"method": {"name": "HSE06 supercell at one k-point, with the atoms relaxed from where r²SCAN left them after a search in PBEsol, and corrected for its size, with r²SCAN's changes of energy in a larger supercell of 96 atoms at four k-points", "program": "Our DFT code, after the semilocal runs in VASP 6.6.1, with our own scripts for the search, the relaxations and the size correction", "known_error": "As it's run here, against 18 measured levels of s and p elements on a site (13 in Si or Ge), this method was 0.08 eV off on average, or 9% of the gap (36% at worst), and mostly too high, where guessing mid-gap is 32% off. That passed our mark. For impurities of all sorts it missed our pass mark in Ge, since it lacked over a fifth of the levels and it often mistook the change from one guest to another: 30 levels were 24% of the gap off on average, and mostly too high. The tests of the method as it's run here weren't blind: the calculation, and our rules for which values count, were refined after results on those cases had been seen, though nothing was fitted to them."}, "values": {"host_band_gap_eV": 0.91, "stable_charges": [0, -1, -2], "transition_levels": [{"charges": "0/-1", "above_valence_band_eV": 0.42, "below_conduction_band_eV": 0.5, "doubt": "Its hole may be widely spread, which in so small a cell makes it too deep"}, {"charges": "-1/-2", "above_valence_band_eV": 0.67, "below_conduction_band_eV": 0.24}]}}, "DD-RSH-CAM": {"method": {"name": "DD-RSH-CAM supercell at one k-point, with the atoms relaxed from where r²SCAN left them after a search in PBEsol, and corrected for its size, with r²SCAN's changes of energy in a larger supercell of 96 atoms at four k-points", "program": "Our DFT code, after the semilocal runs in VASP 6.6.1, with our own scripts for the search, the relaxations and the size correction", "known_error": "As it's run here, against 16 measured levels of s and p elements on a site (13 in Si or Ge), this method was 0.10 eV off on average, or 10% of the gap (42% at worst), and mostly too high, where guessing mid-gap is 31% off. That passed our mark. It gave no value for 2 more. For impurities of all sorts it missed our pass mark in Ge, since it lacked over a fifth of the levels and it often mistook the change from one guest to another: 30 levels were 23% of the gap off on average, and mostly too high. The tests of the method as it's run here weren't blind: the calculation, and our rules for which values count, were refined after results on those cases had been seen, though nothing was fitted to them."}, "values": {"host_band_gap_eV": 0.86, "stable_charges": [0, -1, -2], "transition_levels": [{"charges": "0/-1", "above_valence_band_eV": 0.56, "below_conduction_band_eV": 0.31, "doubt": "One of its states may have a widely spread carrier, so it is less sure"}, {"charges": "-1/-2", "above_valence_band_eV": 0.67, "below_conduction_band_eV": 0.19}]}}}, "formation_energy_from_the_elements_in_mid_gap": {"about": "The guest comes from its element at 0 K, and any atom that it replaces returns to its own, so no compound limits their chemical potentials. The Fermi level is in the middle of HSE06's gap, and each method has its own lowest charge there. The elements have r²SCAN's structures and magnetic orders in each method, but for weak moments and moves worth under 0.05 eV, and any change that r²SCAN found in a larger supercell is added in each. Unless it's noted otherwise, the r²SCAN and rev-vdW-DF2 values are VASP's, shifted by our DFT code's difference from it on single points in r²SCAN. The HSE06 value comes from the same code and supercells as its levels, with no dispersion forces. The rev-vdW-DF2 value comes from single points in VASP on r²SCAN's structures and spins, at each charge within 0.5 eV of the lowest in r²SCAN. HSE06's and rev-vdW-DF2's formation energies haven't been checked against measurements.", "r²SCAN": {"program": "VASP, shifted towards our DFT code", "charge": -1, "energy_eV": 2.64}, "HSE06": {"program": "our DFT code", "charge": -1, "energy_eV": 2.78, "by_charge_with_fermi_level_at_valence_band_top_eV": {"0": 2.82, "−1": 3.23, "−2": 3.91}}, "rev-vdW-DF2": {"program": "VASP, shifted towards our DFT code", "charge": -1, "energy_eV": 2.42}, "agreement": {"on_the_sign": "they agree", "spread_eV": 0.36, "spread_as_percent_of_the_mean_size": 14}}, "explaining_quantities": {"about": "These are for the first supercell, and the charges that came out stable, except those whose energy is only an estimate. Each functional relaxes from the last one's structure, and stops once it's predicted to gain under 8 meV more (16 in r²SCAN, after its first step), so distances may be a few hundredths of an Å off its own minimum, or still the last one's. One k-point can split bonds that should be equal, by as much as 6% for a soft centre in a narrow gap, and so a splitting of that size doesn't show a real distortion. A guest's move off its site may be false too. Orbitals are Kohn–Sham ones at the supercell's one k-point, which misses the band edges, and count from that functional's own valence-band top with no correction for the cell's charge, so they aren't transition levels. The nearest atoms needn't all be bonded.", "host_band_edges_on_r²SCAN's_structure_with_the_mean_potentials_aligned": {"r²SCAN": {"valence_band_top_eV": 0.0, "conduction_band_bottom_eV": 0.57}, "HSE06": {"valence_band_top_eV": -0.23, "conduction_band_bottom_eV": 0.69}}, "host_static_permittivity_in_r²SCAN_principal_values": [12.4, 12.4, 12.4], "r²SCAN": {"moments_and_shares": "within VASP's atomic spheres", "nearest_atoms_of_the_replaced_atom_Å": {"Si": [2.39, 2.39, 2.4, 2.4]}, "by_charge": {"0": {"is_settled": false, "no_atom_moved_in_this_functional": true, "nearest_atoms_Å": {"Si": [2.55, 2.55, 2.56, 2.57]}, "guest_off_its_site_Å": 0.02, "largest_move_of_a_host_atom_Å": 0.19, "the_cell's_moment_μB": 2, "moment_on_the_guest_μB": 0.05, "highest_filled_orbital": {"eV": 0.07, "percent_on_the_guest": 3}, "lowest_empty_orbital": {"eV": 0.14, "percent_on_the_guest": 6}}, "-1": {"no_atom_moved_in_this_functional": true, "nearest_atoms_Å": {"Si": [2.5, 2.5, 2.55, 2.56]}, "guest_off_its_site_Å": 0.02, "largest_move_of_a_host_atom_Å": 0.19, "the_cell's_moment_μB": 1, "moment_on_the_guest_μB": 0.02, "highest_filled_orbital": {"eV": 0.13, "percent_on_the_guest": 3}, "lowest_empty_orbital": {"eV": 0.49, "percent_on_the_guest": 4}}, "-2": {"no_atom_moved_in_this_functional": true, "nearest_atoms_Å": {"Si": [2.49, 2.49, 2.5, 2.51]}, "guest_off_its_site_Å": 0.02, "largest_move_of_a_host_atom_Å": 0.13, "the_cell's_moment_μB": 0, "highest_filled_orbital": {"eV": 0.35, "percent_on_the_guest": 5}, "lowest_empty_orbital": {"eV": 1.22, "percent_on_the_guest": 0}}}}, "HSE06": {"moments_and_shares": "Hirshfeld's and Voronoi's, in our DFT code", "nearest_atoms_of_the_replaced_atom_Å": {"Si": [2.39, 2.39, 2.4, 2.4]}, "by_charge": {"0": {"nearest_atoms_Å": {"Si": [2.56, 2.56, 2.57, 2.59]}, "guest_off_its_site_Å": 0.03, "largest_move_of_a_host_atom_Å": 0.2, "the_cell's_moment_μB": 2, "moment_on_the_guest_μB": 0.2, "highest_filled_orbital": {"eV": 0.05, "percent_on_the_guest": 6}, "lowest_empty_orbital": {"eV": 0.48, "percent_on_the_guest": 11}}, "-1": {"nearest_atoms_Å": {"Si": [2.5, 2.5, 2.56, 2.57]}, "guest_off_its_site_Å": 0.02, "largest_move_of_a_host_atom_Å": 0.19, "the_cell's_moment_μB": 1, "moment_on_the_guest_μB": 0.09, "highest_filled_orbital": {"eV": 0.11, "percent_on_the_guest": 6}, "lowest_empty_orbital": {"eV": 0.82, "percent_on_the_guest": 9}}, "-2": {"nearest_atoms_Å": {"Si": [2.49, 2.49, 2.5, 2.51]}, "guest_off_its_site_Å": 0.02, "largest_move_of_a_host_atom_Å": 0.12, "the_cell's_moment_μB": 0, "highest_filled_orbital": {"eV": 0.33, "percent_on_the_guest": 9}, "lowest_empty_orbital": {"eV": 1.58, "percent_on_the_guest": 1}}}}, "DD-RSH-CAM": {"moments_and_shares": "Hirshfeld's and Voronoi's, in our DFT code", "nearest_atoms_of_the_replaced_atom_Å": {"Si": [2.39, 2.39, 2.4, 2.4]}, "by_charge": {"0": {"nearest_atoms_Å": {"Si": [2.49, 2.49, 2.62, 2.62]}, "guest_off_its_site_Å": 0.04, "largest_move_of_a_host_atom_Å": 0.24, "the_cell's_moment_μB": 0, "highest_filled_orbital": {"eV": -0.08, "percent_on_the_guest": 11}, "lowest_empty_orbital": {"eV": 0.62, "percent_on_the_guest": 7}}, "-1": {"no_atom_moved_in_this_functional": true, "nearest_atoms_Å": {"Si": [2.5, 2.5, 2.55, 2.56]}, "guest_off_its_site_Å": 0.02, "largest_move_of_a_host_atom_Å": 0.19, "the_cell's_moment_μB": 1, "moment_on_the_guest_μB": 0.09, "highest_filled_orbital": {"eV": 0.11, "percent_on_the_guest": 6}, "lowest_empty_orbital": {"eV": 0.79, "percent_on_the_guest": 9}}, "-2": {"no_atom_moved_in_this_functional": true, "nearest_atoms_Å": {"Si": [2.49, 2.49, 2.5, 2.51]}, "guest_off_its_site_Å": 0.02, "largest_move_of_a_host_atom_Å": 0.13, "the_cell's_moment_μB": 0, "highest_filled_orbital": {"eV": 0.33, "percent_on_the_guest": 9}, "lowest_empty_orbital": {"eV": 1.49, "percent_on_the_guest": 1}}}}}, "structure": {"host": {"relaxed_in": "r²SCAN", "relaxed_by": "our DFT code", "cell": {"a": 3.886, "c": 5.493}, "sites": [["Ge", "1a", 0, 0, 0], ["Si", "1c", 0.5, 0.5, 0.5], ["Si", "2g", 0, 0.5, 0.2549]], "starting_structure": "an ordered model of a disordered alloy, made by putting other elements into a structure from the Materials Project or the Crystallography Open Database and relaxing it with the learned potential PET-OMat"}, "defect_in_r²SCAN": {"supercell_vectors_Å": [[-3.886, -7.771, -5.493], [3.886, -7.771, 5.493], [-7.771, 3.886, 5.493]], "the_16_nearest_atoms_from_the_guest_by_charge_Å": {"0, not settled": [["Si", 0.0, 2.02, 1.56], ["Si", 0.0, -2.03, 1.55], ["Si", -2.02, -0.02, -1.58], ["Si", 2.03, -0.01, -1.58], ["Ge", 3.82, 0.01, 0.02], ["Ge", -0.01, 3.82, 0.01], ["Ge", 0.0, -3.83, 0.0], ["Ge", -3.85, -0.03, -0.06], ["Si", -1.98, 1.96, 2.78], ["Si", 1.95, -1.97, 2.8], ["Si", 1.94, 1.97, -2.81], ["Si", -1.97, -1.97, 2.79], ["Si", -1.98, 1.97, -2.8], ["Si", 1.96, -1.98, -2.82], ["Si", 1.96, 1.99, 2.81], ["Si", -1.97, -1.99, -2.8]], "-1": [["Si", -2.0, -0.03, -1.49], ["Si", 2.01, 0.0, -1.48], ["Si", -0.01, -2.02, 1.56], ["Si", 0.0, 2.02, 1.57], ["Ge", -0.03, 3.81, 0.0], ["Ge", 0.01, -3.83, 0.01], ["Ge", 3.87, 0.01, 0.0], ["Ge", -3.89, -0.03, -0.06], ["Si", 1.97, 1.93, -2.78], ["Si", -2.0, 1.92, -2.78], ["Si", 1.98, -1.94, -2.78], ["Si", 1.95, -1.98, 2.8], ["Si", -1.98, 1.96, 2.79], ["Si", -1.99, -1.97, -2.79], ["Si", -1.97, -1.98, 2.8], ["Si", 1.96, 1.99, 2.8]], "-2": [["Si", 0.0, 2.0, 1.49], ["Si", -0.01, -2.01, 1.48], ["Si", -1.99, -0.04, -1.52], ["Si", 2.0, -0.01, -1.51], ["Ge", -0.04, 3.84, 0.01], ["Ge", 3.86, 0.01, -0.01], ["Ge", 0.01, -3.87, 0.02], ["Ge", -3.88, -0.03, -0.08], ["Si", -1.96, 1.96, 2.76], ["Si", 1.92, -2.0, 2.77], ["Si", 1.96, 1.93, -2.8], ["Si", -1.95, -2.0, 2.77], ["Si", 1.93, 2.0, 2.78], ["Si", -2.0, 1.91, -2.79], ["Si", 1.97, -1.95, -2.8], ["Si", -2.01, -1.97, -2.8]]}}}, "notes": {"on all the methods": ["Charges from +2 to −2 were calculated, in a supercell of 48 atoms whose images lie 10.3 Å apart. There, at one mean-value k-point, away from Γ, VASP relaxed 39 defect structures with PBEsol, and then, with r²SCAN, the best at each charge that the defect held. A relaxation stops, often at its first step in the second functional, once it is predicted to gain under 4 meV more in the first or 8 meV in the second (16 after its first step), and that gain is counted. One that runs out of steps may have up to 50 meV left. The size correction (after Kumagai and Oba) uses a static permittivity of 12.4. Of the structures in PBEsol, 24 began from random distortions, at charges of +1, 0, −1 and −2. Where PBEsol left other forms near the best there, the lowest few were relaxed in r²SCAN too. That stage found no clearly lower state that is counted.", "Only the nearest neighbours are listed, so longer bonds may be left out.", "Every value leaves out spin–orbit coupling, which in r²SCAN narrows the host's gap by 0.04 eV (7%).", "The host was relaxed with its symmetry kept. On a coarser k-mesh that both codes took, VASP's gap with the supercell's PAW files differs from our DFT code's in HSE06 by +0.010 eV (+1.1%), and in DD-RSH-CAM by +0.031 eV (+3.5%).", "DD-RSH-CAM's share of exact exchange comes from the electronic permittivity in r²SCAN, and wasn't made self-consistent. Fitted to the screening in the random-phase approximation on r²SCAN's bands, its inverse range is 1.23 Å⁻¹.", "The search can still miss a lower structure. In 91 settled defects of a random sample, twelve further random starting structures at each charge that they held lowered the least energy at some Fermi level by over 0.1 eV in 11, in r²SCAN's first supercell. The median of those falls was 0.4 eV (17% of the gap), and the largest 1.9 eV. Counting unstable charges too, 27 of 424 states fell by over 0.1 eV. This record's values include no such further random structures.", "To scale any error here, 0.1 eV is 11% of this crystal's gap in HSE06. The tests and other runs of ours that the methods' notes cite mostly used earlier builds of the programs."], "on r²SCAN": ["Aligned by the mean electrostatic potential, HSE06's valence-band top lies 0.23 eV below r²SCAN's, and its conduction-band bottom 0.12 eV above r²SCAN's, whose gap is 0.57 eV with the supercell's settings. Unless it is said below, a deep level stays put while those edges move, so its depth changes by that edge's shift.", "With r²SCAN, VASP also relaxed the states that are stable or nearly so in a larger supercell, of 96 atoms whose images lie 13.5 Å apart, and corrected them likewise. That changed their energies by +0.30 eV at +1, +0.13 eV at 0, +0.22 eV at −1 and −0.02 eV at −2. In that cell they and the perfect crystal were last relaxed with four k-points in place of one, which by itself changed their energies by up to 0.06 eV, except that a state with a trapped or a widely spread carrier kept one, and takes that change from a state without it. The results include those changes, while the structures and the relaxation that follows a capture are the first cell's. Any other charge takes the change of the nearest one that was repeated. Counting from the valence-band top, the first cell alone gave (0/−1) at 0.16 eV. A still larger cell might move (−1/−2) and the formation energy by up to as much again, either way.", "At a charge of 0 the hole has a wide orbital made of the band's own states, so that hole's energy is counted from the valence-band top, and moves with it from r²SCAN to HSE06.", "At a charge of −2, it has 4 Si at 2.50 Å, where Ge had 4 Si at 2.39 Å. At a charge of −1, with one unpaired electron and 42% of the atoms' spin on two Si, it has 4 Si at 2.50 to 2.56 Å, where Ge had 4 Si at 2.39 Å. At a charge of 0, with two unpaired electrons and 51% of the atoms' spin on four Si and one Mg, it has 4 Si at 2.56 Å, where Ge had 4 Si at 2.39 Å.", "These energies put the crystal 8 meV per atom above its competing phases of other formulas, which is within the functional's error, so it is taken as level with them, which narrows the chemical potentials' range or fixes them.", "The following capture's numbers are only for information, and aren't settled, since a carrier has a wide orbital, which so small a cell confines. At a charge of 0 the defect can capture an electron from the conduction-band bottom, which frees 0.67 eV. The atoms then move, by 1.3 amu^½ Å in mass-weighted distance, and give 0.11 eV to phonons, so the emission peaks at 0.57 eV. By the forces that set off that motion, the phonons' mean energy is 36 meV, and so the Huang–Rhys factor is 2.9. That makes the band 0.15 eV wide at half its height in the cold, and 0.19 eV at 300 K. The two states' parabolas cross 0.76 eV up, which is the classical barrier to capture without light. Any error in HSE06's gap passes into these energies.", "The spin isn't settled, since in the first supercell, with no unpaired electrons the charge of 0 lies only about 0.08 eV higher than with two. That near the conduction-band bottom, and at so high a charge, (−1/−2) may not lie in the gap at all, given the error of the correction for the cell's size.", "With the Fermi level at the valence-band top, the formation energy is 4.26 eV at a charge of +2 and 3.73 eV at +1. By these runs those charges are never stable, and in a larger cell the defect may not keep them.", "The chemical potentials rest on energies at 0 K in r²SCAN, by our DFT code, of the elements, the host and any competing phases, each relaxed within its symmetry and searched for lower magnetic states in small cells. Those phases were picked from lists of known and predicted crystals by earlier calculations and learned potentials' estimates, so one may have been missed. Unmeasured cells that seem to be only the host with a little of the guest weren't counted."], "on HSE06": ["Our DFT code then relaxed the perfect cell and seven of the defect's structures in HSE06, on the same lattice. The perfect cell's atoms hardly moved. The valence-band top and the gap of 0.91 eV are HSE06's by our DFT code for the crystal's own cell, whose atoms were relaxed likewise, but on a k-mesh and with its symmetry kept. That narrowed the gap by 0.01 eV.", "A carrier that is widely spread in r²SCAN isn't shown to be localised in the hybrid. In so small a cell such a hole's exchange with itself and the size correction tend to make its level too deep, and it may really be shallow.", "At each structure's end our DFT code searched for a lower electronic state, with the net spin free. The atoms were held in that search, so it can miss a state that is lower only once they have moved. For the states that count it found none more than 0.03 eV lower.", "With r²SCAN, VASP also relaxed the states that are stable or nearly so in a larger supercell, of 96 atoms whose images lie 13.5 Å apart, and corrected them likewise. That changed their energies by +0.30 eV at +1, +0.13 eV at 0, +0.22 eV at −1 and −0.02 eV at −2. In that cell they and the perfect crystal were last relaxed with four k-points in place of one, which by itself changed their energies by up to 0.06 eV, except that a state with a trapped or a widely spread carrier kept one, and takes that change from a state without it. HSE06 wasn't run in that cell, and its energies at those charges are given the same changes. A still larger cell might move a level by up to as much again, either way. Any other charge takes the change of the nearest one that was repeated.", "As the Fermi level rises through the gap, the defect's charge goes from 0 to −1, then −2. (0/−1) lies 0.42 eV above the valence-band top and 0.50 eV below the conduction-band bottom. (−1/−2) lies 0.67 eV above the valence-band top and 0.24 eV below the conduction-band bottom. No positive state was found to be stable in the gap (though the crossing (+1/0) lies only 0.01 eV inside the valence band).", "Counting from the valence-band top, the study from r²SCAN's energies, in HSE06's gap of 0.92 eV on r²SCAN's structure, has (0/−1) at 0.25 eV; (−1/−2) at 0.76 eV.", "At a charge of −2, it has 4 Si at 2.50 Å, where Ge had 4 Si at 2.39 Å. At a charge of −1, with one unpaired electron and 50% of the atoms' spin on two Si and one Mg, it has 4 Si at 2.50 to 2.57 Å, where Ge had 4 Si at 2.39 Å. At a charge of 0, with two unpaired electrons and 53% of the atoms' spin on four Si and one Mg, it has 4 Si at 2.56 to 2.59 Å, where Ge had 4 Si at 2.39 Å.", "The defect's own relaxation in HSE06 gained 0.01 eV at +2, 0.01 eV at +1, 0.01 eV at 0, 0.01 eV at −1 and 0.00 eV at −2.", "The following capture's numbers are only for information, and aren't settled, since a carrier has a wide orbital, which so small a cell confines. At a charge of 0 the defect can capture an electron from the conduction-band bottom, which frees 0.50 eV. The atoms then move, by 1.3 amu^½ Å in mass-weighted distance, and give 0.12 eV to phonons, so the emission peaks at 0.38 eV. By the forces that set off that motion, the phonons' mean energy is 36 meV, and so the Huang–Rhys factor is 3.3. That makes the band 0.16 eV wide at half its height in the cold, and 0.20 eV at 300 K. The two states' parabolas cross 0.29 eV up, which is the classical barrier to capture without light. Any error in HSE06's gap passes into these energies.", "That near the conduction-band bottom, and at so high a charge, (−1/−2) may not lie in the gap at all, given the error of the correction for the cell's size.", "These further numbers aren't settled. Another state at a charge of 0 isn't counted, since a carrier has a wide orbital, which in so small a cell gains too much by exchange with itself. If it is counted, then by HSE06's own states, at +2, +1, 0, −1 and −2, (0/−1) lies 0.39 eV below the conduction-band bottom. The energy of so spread a hole depends on the cell. At its one k-point, the perfect crystal's highest filled level lies 0.26 eV below the valence-band top, and the hole gains up to 0.13 eV by exchange with itself."], "on DD-RSH-CAM": ["Our DFT code then relaxed the perfect cell and seven of the defect's structures in DD-RSH-CAM, on the same lattice. The perfect cell's atoms hardly moved. The valence-band top and the gap of 0.86 eV are DD-RSH-CAM's by our DFT code for the crystal's own cell, whose atoms were relaxed likewise, but on a k-mesh and with its symmetry kept. That narrowed the gap by 0.03 eV. DD-RSH-CAM's share of exact exchange falls from 100% at short range to 8% at long range, which is the inverse of the crystal's electronic permittivity, and is half way between at 0.4 Å.", "At each structure's end our DFT code searched for a lower electronic state, with the net spin free. The atoms were held in that search, so it can miss a state that is lower only once they have moved. For the states that count it found none more than 0.03 eV lower.", "With r²SCAN, VASP also relaxed the states that are stable or nearly so in a larger supercell, of 96 atoms whose images lie 13.5 Å apart, and corrected them likewise. That changed their energies by +0.30 eV at +1, +0.13 eV at 0, +0.22 eV at −1 and −0.02 eV at −2. In that cell they and the perfect crystal were last relaxed with four k-points in place of one, which by itself changed their energies by up to 0.06 eV, except that a state with a trapped or a widely spread carrier kept one, and takes that change from a state without it. DD-RSH-CAM wasn't run in that cell, and its energies at those charges are given the same changes. A still larger cell might move a level by up to as much again, either way. Any other charge takes the change of the nearest one that was repeated.", "As the Fermi level rises through the gap, the defect's charge goes from 0 to −1, then −2. (0/−1) lies 0.56 eV above the valence-band top and 0.31 eV below the conduction-band bottom. (−1/−2) lies 0.67 eV above the valence-band top and 0.19 eV below the conduction-band bottom. No positive state was found to be stable in the gap (though the crossing (+1/0) lies only 0.12 eV inside the valence band).", "Counting from the valence-band top, the study from r²SCAN's energies, in HSE06's gap of 0.9 eV, has (0/−1) at 0.25 eV; (−1/−2) at 0.76 eV. That puts (0/−1) 0.67 eV and (−1/−2) 0.17 eV below HSE06's conduction-band bottom.", "At a charge of −2, it has 4 Si at 2.50 Å, where Ge had 4 Si at 2.39 Å. At a charge of −1, with one unpaired electron and 47% of the atoms' spin on two Si and one Mg, it has 4 Si at 2.50 to 2.56 Å, where Ge had 4 Si at 2.39 Å. At a charge of 0, it has 4 Si at 2.49 to 2.62 Å, where Ge had 4 Si at 2.39 Å.", "The defect's own relaxation in DD-RSH-CAM gained 0.01 eV at +2, 0.01 eV at +1, 0.00 eV at 0, 0.00 eV at −1 and 0.00 eV at −2.", "The following capture's numbers are only for information, and aren't settled, since a carrier has a wide orbital, which so small a cell confines. At a charge of −1 the defect can capture a hole from the valence-band top, which frees 0.56 eV. The atoms then move, by 0.9 amu^½ Å in mass-weighted distance, and give 0.08 eV to phonons, so the emission peaks at 0.48 eV. By the forces that set off that motion, the phonons' mean energy is 43 meV, and so the Huang–Rhys factor is 1.9. That makes the band 0.14 eV wide at half its height in the cold, and 0.17 eV at 300 K. The two states' parabolas cross 0.71 eV up, which is the classical barrier to capture without light. Any error in DD-RSH-CAM's gap passes into these energies.", "That near the conduction-band bottom, and at so high a charge, (−1/−2) may not lie in the gap at all, given the error of the correction for the cell's size.", "The charge −1 is stable by only 0.05 eV, which is within this method's error, so it may not be stable at all."]}, "run_times": ["HSE06 single point, with a search for lower states, in our DFT code, 2 runs (48 atoms): 114 to 121 s each on 8 vCPUs (AMD EPYC, Intel Xeon).", "HSE06 relaxation, with a search for lower states, in our DFT code, 8 runs (48 atoms): 33 to 1,105 s each on 8 vCPUs (AMD EPYC, Intel Xeon).", "HSE06 band edges of the host in our DFT code (4 atoms): 4 s on 16 vCPUs (AMD EPYC).", "HSE06 relaxation of the host's own cell in our DFT code (4 atoms): 11 s on 8 vCPUs (Intel Xeon).", "HSE06 band edges of the host in our DFT code (4 atoms): 14 s on 8 vCPUs (Intel Xeon).", "DD-RSH-CAM single point, with a search for lower states, in our DFT code, 2 runs (48 atoms): 82 to 114 s each on 8 vCPUs (Intel Xeon).", "DD-RSH-CAM relaxation, with a search for lower states, in our DFT code, 8 runs (48 atoms): 73 to 936 s each on 8 vCPUs (AMD EPYC, Intel Xeon).", "DD-RSH-CAM band edges of the host in our DFT code (4 atoms): 4 s on 16 vCPUs (AMD EPYC).", "DD-RSH-CAM relaxation of the host's own cell in our DFT code (4 atoms): 11 s on 8 vCPUs (AMD EPYC).", "DD-RSH-CAM band edges of the host in our DFT code (4 atoms): 12 s on 8 vCPUs (Intel Xeon).", "HSE06 single point of a reference in our DFT code, 2 runs (2 atoms): 16 to 17 s each on 8 vCPUs (AMD EPYC).", "r²SCAN single point, with a search for lower states, in our DFT code, 4 runs (48 atoms): 22 to 211 s each on 8 vCPUs (AMD EPYC, Intel Xeon).", "r²SCAN single point of a reference in our DFT code, 2 runs (2 atoms): 4 to 6 s each on 8 vCPUs (AMD EPYC, Intel Xeon).", "G₀W₀ of the host in our DFT code (4 atoms): 14 s on 16 vCPUs (Intel Xeon).", "G₀W₀ of a doped supercell in our DFT code (48 atoms): 32 s on 16 vCPUs (Intel Xeon)."]}